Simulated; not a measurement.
{"formula": "MgSO4", "space_group": "I-4", "property": "band gap", "method": {"name": "HSE06, without phonons or spin–orbit coupling, but for the values that name the coupling", "program": "dft"}, "values": {"band_gap_eV": 7.49, "gap_type": "direct", "valence_top_at": "Γ", "conduction_bottom_at": "Γ", "least_direct_gap_eV": 7.49, "band_gap_with_spin_orbit_eV": 7.49}, "structure": {"cell": {"a": 5.188, "c": 7.592}, "sites": [["Mg", "2a", 0, 0, 0], ["S", "2c", 0, 0.5, 0.25], ["O", "8g", 0.1072, 0.2931, 0.1392]], "relaxed_in": "r²SCAN", "starting_structure": "a calculated one from the Open Quantum Materials Database"}, "ground_state": {"method": "r²SCAN", "program": "dft", "energy_above_hull_meV_per_atom": 63, "band_gap_eV": 6.38, "magnetic_order": "none"}, "notes_on_the_results": {"notes": ["Spin–orbit coupling doesn't change the gap in r²SCAN on this structure, and so is taken not to change HSE06's.", "The remaining notes are on the crystal's structure and ground state.", "The crystal lies 63 meV per atom above another structure of this formula, a measured one (COD 2300128) in space group Cmcm."], "on_the_method": {"known_error": "In our tests on 19 crystals other than halides to which it gave over 6 eV, HSE06 missed the measured gap, mostly an edge of absorption, by 0.65 eV on average, and was usually too narrow."}}, "run_times": {"this_property": ["HSE06 single point (6 atoms, 4×4×4 k-mesh): 5 s on 16 vCPUs (Intel Xeon).", "r²SCAN+SOC single point with band energies (6 atoms, 108 k-points, with a search for the band edges over many further k-points): 6 s on 16 vCPUs (Intel Xeon).", "Together these used 2.9 vCPU-minutes.", "Of these, the runs added for a study of the band edges with spin–orbit coupling (methods run: r²SCAN+SOC) used 96 vCPU-seconds.", "A calculation may also rest on runs that weren't added for it."]}}